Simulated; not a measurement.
{"formula": "Co(NH3)2Cl2", "space_group": "C2/m", "property": "Bader charges", "method": {"name": "r²SCAN+U+rVV10 (U = 2.3 eV on Co), with Bader's analysis of the density", "program": "our DFT code", "known_error": "In our tests on over 100 crystals, our DFT code's and VASP's mean charges of an element differed by 0.01 e in the median, and by about 0.3 e at most, in perchlorates, where our DFT code's match a calculation with all the electrons."}, "notes": ["A Bader charge is not an oxidation state: in a salt it's usually smaller, and in an alloy it also counts how the atoms share the space.", "Our own script averages the atoms' charges, and gives any maximum of the density on a bond between two like atoms of a non-metal or metalloid to those atoms.", "The remaining notes are on the crystal's structure and ground state.", "In our tests on oxides, the gap in r²SCAN with a U missed measured ones by 0.5 eV on average, and was about as often too wide as too narrow.", "r²SCAN+U+rVV10 can choose the wrong magnetic order, or give one to a crystal that really has none.", "With a U, an order of the d orbitals can distort a crystal far more than it really does."], "caution": "The crystal's structure or ground state is in some doubt; see the notes after the results.", "values": {"mean_charges_e": {"Co": 1.29, "N": -1.18, "H": 0.42, "Cl": -0.73}, "mean_basin_volumes_Å3": {"Co": 10.5, "N": 14.7, "H": 3.4, "Cl": 28.1}}, "structure": {"cell": {"a": 11.181, "b": 7.393, "c": 7.931, "beta": 134.55}, "sites": [["Co", "4i", 0.2461, 0, 0.495], ["N", "4i", 0.2326, 0, 0.22], ["N", "4i", 0.2352, 0, 0.747], ["H", "4i", 0.3471, 0, 0.276], ["H", "4i", 0.3502, 0, 0.9168], ["H", "8j", 0.1691, 0.1094, 0.1118], ["H", "8j", 0.1721, 0.1094, 0.7304], ["Cl", "8j", 0.0342, 0.259, 0.2827]], "relaxed_in": "r²SCAN+U+rVV10 (U = 2.3 eV on Co)", "starting_structure": "a measured one, of the deuterated compound, from the Crystallography Open Database"}, "ground_state": {"method": "r²SCAN+U+rVV10", "program": "our DFT code", "energy_above_hull_meV_per_atom": 0, "magnetic_order": "antiferromagnetic"}, "notes_on_the_results": {"notes": ["The remaining notes are on the crystal's structure and ground state.", "The crystal's structure is within 0.1 Å of space group Imma.", "The crystal's relaxation began in space group Imma with 22 atoms in the primitive cell, and didn't keep that symmetry.", "The lowest calculated mixture of competing phases rests on the fitted energy of Co, with which that metal's compounds are usually off by 0.1 eV for each of its atoms, and seldom by over 0.3. Alloys and other metal-rich compounds of Co are left out in r²SCAN+U+rVV10, and one of them might lower the mixture."]}, "run_times": {"this_property": ["Our DFT code, r²SCAN+U+rVV10 single point with Bader charges (44 atoms, 90 k-points, spin-polarised): 58 s on 16 vCPUs (AMD EPYC)."]}}